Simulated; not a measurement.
{"formula": "Sr2PtRhO6", "space_group": "C2/m", "property": "Bader charges", "method": {"name": "r²SCAN, with Bader's analysis of the density", "program": "our DFT code", "known_error": "In our tests on over 100 crystals, our DFT code's and VASP's mean charges of an element differed by 0.01 e in the median, and by about 0.3 e at most, in perchlorates, where our DFT code's match a calculation with all the electrons."}, "notes": ["A Bader charge is not an oxidation state: in a salt it's usually smaller, and in an alloy it also counts how the atoms share the space.", "Our own script averages the atoms' charges, and gives any maximum of the density on a bond between two like atoms of a non-metal or metalloid to those atoms.", "The values leave out spin–orbit coupling.", "The remaining notes are on the crystal's structure and ground state.", "The magnetic orders were compared without spin–orbit coupling, which is strong on Rh, and can change which is lowest.", "r²SCAN can choose the wrong magnetic order, or give one to a crystal that really has none."], "caution": "The crystal's structure or ground state is in some doubt; see the notes after the results.", "structure": {"cell": {"a": 9.729, "b": 5.459, "c": 5.666, "beta": 124.87}, "sites": [["Sr", "4i", 0.2501, 0, 0.745], ["Pt", "2a", 0, 0, 0], ["Rh", "2d", 0, 0.5, 0.5], ["O", "4i", 0.2494, 0, 0.1657], ["O", "8j", 0.0504, 0.2482, 0.3058]], "relaxed_in": "r²SCAN", "starting_structure": "a calculated one from the Alexandria database"}, "values": {"mean_charges_e": {"Sr": 1.63, "Pt": 1.59, "Rh": 1.6, "O": -1.07}, "mean_basin_volumes_Å3": {"Sr": 15.2, "Pt": 12.4, "Rh": 10.9, "O": 11.6}}, "ground_state": {"method": "r²SCAN", "program": "our DFT code", "energy_above_hull_meV_per_atom": 51, "magnetic_order": "antiferromagnetic"}, "repeats": [{"of": "Bader's analysis", "report": ["The program critic2 divided VASP's r²SCAN density of our DFT code's structure among the atoms by Bader's method.", "Bader charges, in e, as each element's mean: Sr +1.63, Pt +1.56, Rh +1.59 and O −1.07."]}], "notes_on_the_results": {"notes": ["The remaining notes are on the crystal's structure and ground state.", "Without a U, the gap in r²SCAN of a compound with moments on an open d shell can be several times too narrow."]}, "run_times": {"this_property": ["Our DFT code, r²SCAN single point with Bader charges (20 atoms, 405 k-points, spin-polarised): 69 s on 16 vCPUs (AMD EPYC)."]}}